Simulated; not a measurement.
{"formula": "NiIr4", "space_group": "R-3m", "property": "optical response and colour of a metal", "method": {"name": "r²SCAN", "program": "dft", "known_error": "In our tests on 21 metals, its reflectance near 633 nm missed the measured one by 4 percentage points in the median, but by 19 to 28 in copper, TiN and AuAl₂, and in an earlier test by 38 in VN."}, "notes": ["The spectrum is that of independent particles, without local fields or spin–orbit coupling. The free electrons' damping isn't calculated, but taken as 0.1 eV. The transitions between bands are smeared by 0.1 eV, and their lifetimes, which would smooth peaks and dips, are left out.", "A reflectance is a flat surface's at normal incidence, and the colour is that of its mirror reflection in daylight. They and ε are means over polarisations. The film is free-standing and has that mean ε, and the sunlight is AM1.5G. The sphere is far smaller than the wavelength, and a value for a range is a mean over photon energy.", "These are the figures of the magnetic order that is given, and can change much with that order. The plasma energy and colour can be far off if the moments are false.", "The lowest plasmon is taken as the first energy at which ε₁ rises through zero with an ε₂ under 2, or under 5 if that zero is sharp.", "The remaining notes are on the crystal's structure and ground state.", "Another structure of this formula, one from Alexandria in space group I4/m, lies 12 meV per atom below the crystal.", "r²SCAN can give a metal moments that are too large, or that the real one lacks, and can choose the wrong order."], "caution": "The crystal's structure or ground state is in some doubt; see the notes after the results.", "values": {"unscreened_plasma_energy_of_free_electrons_eV": 8.25, "least_unscreened_plasma_energy_over_polarisations_eV": 7.48, "polarisation_of_plasmon_and_onset": "across c", "lowest_plasmon_eV": null, "interband_onset_eV": null, "reflectance_percent": {"450 nm": 72, "550 nm": 74, "633 nm": 76, "650 nm": 76}, "permittivity_at_633_nm": {"ε1": -25, "ε2": 32}, "interband_ε2": {"0.5 eV": 177, "0.75 eV": 98, "1 eV": 62, "1.25 eV": 45, "1.5 eV": 39, "2 eV": 31, "3 eV": 18, "5 eV": 7.4}, "plasmonic_quality_−ε1/ε2_at_633_nm": 0.76, "colour_CIELAB": {"L*": 89, "a*": 1, "b*": 1, "C*": 2}, "sunlight_absorbed_by_an_opaque_piece_percent": 21, "daylight_through_a_10_nm_film_percent": 11, "width_of_hyperbolic_range_eV": 0.0, "absorption_of_a_small_sphere_in_water_um2_per_um3": {"400 to 700 nm": 7.9, "700 to 1350 nm": 1.8}, "mean_interband_ε2_from_800_to_2500_nm": 75}, "structure": {"cell": {"a": 2.699, "c": 32.373}, "sites": [["Ni", "3a", 0, 0, 0], ["Ir", "6c", 0, 0, 0.201], ["Ir", "6c", 0, 0, 0.3969]], "relaxed_in": "r²SCAN", "starting_structure": "a calculated one from the Alexandria database"}, "ground_state": {"method": "r²SCAN", "program": "dft", "energy_above_hull_meV_per_atom": 28, "magnetic_order": "ferromagnetic", "kind_of_order_is_decided_in_this_method": false}, "notes_on_the_results": {"notes": ["The free electrons' plasma energy is 8.25 eV (8.6 across c and 7.5 along c). The plasmon is given for light polarised across c, where the crystal conducts best. That polarisation's ε₁ first rises through zero at 8.21 eV, but with an ε₂ of 3.5 that is too damped to count as a plasmon. With such a loss a zero counts only if its width is under a fifth of its energy, and this one's width is 3.73 eV. That polarisation has no plasmon up to 24 eV.", "For light polarised across c, the ε₂ of the transitions between bands is already over 1 at 0.3 eV, the lowest energy that is looked at, so no onset is given.", "The absorption of a small sphere of it in water has no strong, clear peak between 0.5 and 5 eV, but rises to 58 μm² per μm³ by 5 eV. The sphere's plasmon needs ε₁ near −3.5 and a small ε₂.", "The remaining notes are on the crystal's structure and ground state.", "The magnetic order is undecided, since the lowest states are too close to rank with confidence."]}, "run_times": {"this_property": ["r²SCAN single point with independent-particle optics (5 atoms, 1,568 k-points, 47 empty bands, spin-polarised): 8.8 min on 4 vCPUs (AMD EPYC)."]}}